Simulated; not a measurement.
{"fragment": "Cp", "formula": "C5H5", "covered_by": "I*, 2 in the cell, or 2.1 a nm²", "abbreviations": {"Cp": "cyclopentadienyl, C5H5"}, "face": "NiAl(110)", "about": "Part of a network of reactions for the thermal atomic layer deposition of NiAl on itself. The slab was cut from the crystal at rev-vdW-DF2's lattice (a = 2.881 Å), and is 6.2 Å thick, with its lowest 50% of atoms held and Al and Ni outermost. In rev-vdW-DF2 it had the lowest surface energy of 8 endings of 5 low-index faces that aren't polar, each in its smallest cell, at chemical potentials midway between those of the film's equilibria with its two neighbouring solids. In rev-vdW-DF2's tests of this slab with Cl, CO and an adatom, a finer k-mesh than the energies' moved an energy of adsorption by up to 0.02 eV (1.2%), a wider cell (where the site was the same) by 0.01 eV (1.1%), and more held layers by 0.04 eV (2.9%), where the percentages are of those energies' mean size.", "method": "Plane-wave PAW DFT in our DFT code. rev-vdW-DF2 made the structures and vibrations, from starts that learned potentials proposed, and r²SCAN+rVV10, optB88-vdW and RPBE are single points on those structures. optB88-vdW is close kin to rev-vdW-DF2, so their agreement shows little. RPBE has no dispersion, so it binds large fragments too weakly, to the slab and to each other. A star marks what is adsorbed. Energies are electronic, with no zero-point energy unless they say so. PET-MAD ran with D3 dispersion. The slab is Al32Ni32, with its lowest 32 atoms held, in a cell of 0.94 nm² by 22.5 Å, with a dipole correction. Its k-mesh is 2×2 shifted for structures and 3×3 for energies, which are extrapolated from a Gaussian smearing of 0.2 eV. Each energy had a search for lower electronic states. rev-vdW-DF2's also tested for a magnet, and the other methods have spin only where it found one. In a bond or a structure the slab's atoms are marked (s) and the layer's (l), and z is from the slab's highest atom under the layer alone. Atoms count as bonded within 1.22 times the sum of their covalent radii plus 0.1 Å, and hollows of different stacking aren't told apart. Wavenumbers are with the slab held still, so by the reduced mass the stretch of a bond to one of its atoms is too low, by up to about half where that atom is much the lighter. The layer is held still too, so the stretch of a heavy atom's bond to one of its light atoms can be several times too low. The layer's copies are spectators, and whatever the equation names is added to them. Every structure has that same count, which stay whole on the slab but are arranged anew, and its energy is taken against the layer alone, as its own search arranged it, which needn't be the lowest way. What is added can squeeze the spectators into the rest of a small cell, which can cost more than on a wide face at this coverage. Only a metal atom that is added, bare or in a complex, may bond to spectators, and not if one of its ligands is their like. Any other bond to one counts as another species, and so as another step. Whether such a layer would form, or last at a process's temperature, isn't tested here.", "the_layer_alone_in_rev-vdW-DF2": {"copies_by_their_bonds": {"I to 2 Al and 2 Ni": 2}}, "known_errors": ["Against 9 binding energies of H, O and small molecules on Ru, Rh and Ir, derived from measurements, the mean absolute error was 0.33 eV (29% of the mean size) in rev-vdW-DF2, 0.49 (43%) in r²SCAN+rVV10, 0.33 (29%) in optB88-vdW and 0.29 (25%) in RPBE. In rev-vdW-DF2, all of them were too strong. RPBE's error is mostly that of NH₃ and two alkanes, which it binds too weakly or not at all. In rev-vdW-DF2, 7 differences between them of over 0.2 eV (0.61 on average) were 25% off, and 100% had the right sign. So rev-vdW-DF2 missed our pass mark (0.2 eV and 25%, with differences under 50% off and 85% right in sign). Trends between faces are barely tested. No measured case had a halogen, a precursor or a large ligand, or was on Mo or a compound.", "That check is of clean faces. Among spectators only two values were checked, water's binding among O on Ru and CO's barrier to burning among O on Rh (with 0.44 of a layer, against the measured 0.5), and the mean absolute error was 0.18 eV (20% of the mean size) in rev-vdW-DF2, 0.33 (37%) in r²SCAN+rVV10, 0.18 (21%) in optB88-vdW and 0.27 (30%) in RPBE. These are too few for a pass.", "A lower arrangement may exist. A fragment that is no step's reactant has seldom had such a start.", "Of 161 random states and tops on covered faces, a search twice as long from another seed found one lower by over 0.1 eV for 29 (18%), by 1.12 eV at most, and only a higher one for 25. It found one for 1 of the 2 that had none.", "In 14 random cases with no spin in the narrower cells, VASP's r²SCAN+rVV10 gave the saddles' heights over their two ends within 0.008 eV of this program's on average (1.0% of their mean size), and 0.04 eV at worst."], "search": "The learned potential PET-MAD relaxed 56 starts, and then 48 changes to the lowest. Another learned potential relaxed the lowest again. DFT relaxed 5 of the proposed structures.", "reaction": "5 CH4(g) → (Cp)* + 7.5 H2(g)", "its_energy_eV": {"covered": {"rev-vdW-DF2": 5.23, "r²SCAN+rVV10": 5.76, "optB88-vdW": 5.3, "RPBE": 7.11, "range": "1.88 eV, 32% of their mean size (0.53 eV without RPBE)", "signs": "agree"}, "clean": {"rev-vdW-DF2": 5.38, "r²SCAN+rVV10": 5.9, "optB88-vdW": 5.48, "RPBE": 7.09}}, "rise_from_the_clean_face_eV": {"rev-vdW-DF2": -0.15, "r²SCAN+rVV10": -0.14, "optB88-vdW": -0.17, "RPBE": 0.02, "range": "0.19 eV, 158% of their mean size (0.03 eV without RPBE)", "signs": "too near zero to tell"}, "in_rev-vdW-DF2": {"bonded": "C to 1 Al and 1 Ni (×2); C to 1 Ni (×2); C to 1 Al", "bonded_on_the_clean_face": "C to 1 Ni (×2); C to 1 Al; C to 1 Al and 1 Ni (×2)", "bonds_to_the_slab_Å": {"C1–Ni(s)": [2.18], "C1–Al(s)": [2.47], "C3–Ni(s)": [2.19], "C3–Al(s)": [2.47], "C5–Ni(s)": [2.15], "C7–Al(s)": [2.14], "C9–Ni(s)": [2.15]}, "own_bonds_Å": {"C1–C3": 1.48, "C3–C5": 1.43, "C5–C7": 1.46, "C1–C9": 1.43, "C7–C9": 1.46}, "bader_charge_e": -0.91, "bader_charges_e": {"C1": -0.25, "C3": -0.26, "C5": -0.13, "C7": -0.43, "C9": -0.13}, "work_function_eV": {"the_layer_alone": 4.53, "with_it": 4.08}, "wavenumbers_cm-1": "127 142 143 210 282 301 559 564 679 751 768 769 786 873 888 928 948 976 1026 1035 1215 1272 1273 1335 1346 3061 3066 3070 3097 3102", "to_the_nearest_spectators_Å": ["H2–I(l) 2.97", "H4–I(l) 2.97"], "structure_Å": "C1 0.00 0.00 1.90; H2 -0.34 0.95 2.32; C3 -0.86 -1.21 1.90; H4 -1.86 -1.20 2.32; C5 0.01 -2.35 2.00; H6 -0.32 -3.31 2.41; C7 1.39 -1.90 2.06; H8 2.16 -2.44 2.63; C9 1.36 -0.44 2.01; H10 2.15 0.19 2.42; Al(s) -1.48 0.14 -0.08; Ni(s) 1.04 0.26 -0.01; Ni(s) -0.76 -2.28 -0.01; Al(s) 1.89 -2.25 0.01; I(l) -1.48 3.68 2.13; I(l) -4.82 -1.05 2.13"}, "run_times": ["a search for a fragment's layers with the learned potential PET-MAD (74 atoms): 964 s on 16 vCPUs (AMD EPYC).", "anneals by molecular dynamics, and relaxations with a learned potential, and not DFT (66 atoms): 77 s on one shared H100.", "relaxations with a learned potential, and not DFT, 2 runs (66 to 76 atoms): 1 to 5 s each on one shared H100.", "rev-vdW-DF2 relaxation of a slab in our DFT code, 10 runs (66 to 76 atoms): 34 to 614 s each on 16 vCPUs (AMD EPYC, Intel Xeon).", "rev-vdW-DF2 single point on a slab in our DFT code, with a search for lower electronic states, 3 runs (66 to 76 atoms): 47 to 203 s each on 16 vCPUs (AMD EPYC, Intel Xeon).", "a search for a fragment's poses with the learned potential PET-MAD (74 atoms): 403 s on 16 vCPUs (AMD EPYC).", "a search for a fragment's poses among spectators with the learned potential PET-MAD (76 atoms): 203 s on 16 vCPUs (Intel Xeon).", "r²SCAN+rVV10 single point on a slab in our DFT code, with a search for lower electronic states, 2 runs (66 to 76 atoms): 113 to 373 s each on 16 vCPUs (AMD EPYC, Intel Xeon).", "optB88-vdW single point on a slab in our DFT code, with a search for lower electronic states, 2 runs (66 to 76 atoms): 38 to 76 s each on 16 vCPUs (AMD EPYC).", "RPBE single point on a slab in our DFT code, with a search for lower electronic states, 2 runs (66 to 76 atoms): 31 to 84 s each on 16 vCPUs (AMD EPYC, Intel Xeon).", "rev-vdW-DF2 force constants of an adsorbate by finite differences in our DFT code, 2 runs (76 atoms): 329 to 390 s each on 16 vCPUs (AMD EPYC)."]}